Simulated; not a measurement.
{"formula": "Sr3InSn3", "space_group": "C2/m", "property": "plasma frequency and Fermi velocity", "method": {"name": "r²SCAN", "program": "The DFT code and BoltzTraP2 26.3.1", "known_error": "In our tests on 28 metals, its plasma frequencies missed the measured ones by 13% in the median and were mostly too high, most of all in the magnets Fe and FeSn, at 1.7 and 2.6 times the measured."}, "notes": ["BoltzTraP2 interpolated the bands from 7922 irreducible k-points. The sums over the Fermi surface are at 300 K, without spin–orbit coupling. The plasma frequency is Drude's, unscreened. All electrons are taken to have one mean free path λ, which isn't calculated. Correlations that make electrons heavier are left out."], "caution": "Some of these results are doubtful; see the notes after them.", "values": {"plasma_frequency_eV": 1.2, "rms_fermi_velocity_1e5_m_per_s": 2.43, "resistivity_times_mean_free_path_1e-16_ohm_m2": 94.0, "lowest_plasma_frequency_eV": 1.04, "highest_plasma_frequency_eV": 1.33, "resistivity_times_mean_free_path_along_best_axis_1e-16_ohm_m2": 85.4, "resistivity_times_mean_free_path_along_worst_axis_1e-16_ohm_m2": 114}, "structure": {"cell": {"a": 12.302, "b": 5.022, "c": 15.806, "beta": 108.54}, "sites": [["Sr", "4i", 0.017, 0, 0.3798], ["Sr", "4i", 0.1052, 0, 0.9241], ["Sr", "4i", 0.2269, 0, 0.2255], ["In", "4i", 0.2833, 0, 0.6081], ["Sn", "4i", 0.3562, 0, 0.4461], ["Sn", "4i", 0.392, 0, 0.9243], ["Sn", "4i", 0.4883, 0, 0.774]], "relaxed_in": "r²SCAN", "starting_structure": "a calculated one from the Alexandria database"}, "ground_state": {"method": "r²SCAN", "program": "dft", "energy_above_hull_meV_per_atom": 30, "magnetic_order": "none"}, "notes_on_the_results": {"notes": ["The plasma frequency is 1.33 eV along b, 1.21 normal to the bc plane and 1.04 along c, with a root mean square of 1.20. On their own k-mesh, these sums have 0.31 states per eV and atom at the Fermi level.", "The resistivity times λ is 85.4 × 10⁻¹⁶ Ω m² along b, 87.1 at 3° from the normal to the bc plane and 114 at 3° from c, with a harmonic mean of 94.0.", "In this method it has few carriers, whose number rests on a slight overlap of the bands, so these figures are only rough."]}, "run_times": {"this_property": ["r²SCAN single point with band energies, 15 runs (14 atoms, 120 k-points): from 18 s (bands at 55 k-points) to 2.6 min (bands at 1,980 k-points) on 16 vCPUs (AMD EPYC), summing to 21 min.", "BoltzTraP2, band interpolation and Boltzmann transport, 5 runs (14 atoms, 7 bands): from 2 s (55 irreducible k-points) to 46 s (2,881 irreducible k-points) on 4 vCPUs (AMD EPYC), summing to 57 s.", "BoltzTraP2, band interpolation and Boltzmann transport (14 atoms, 7 bands, 7,922 irreducible k-points): 2.6 min on 32 vCPUs (AMD EPYC).", "Together these used 7.0 vCPU-hours."]}}